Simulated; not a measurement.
{"formula": "Li4TiOsO6", "space_group": "C2", "property": "band gap", "method": {"name": "HSE06, without phonons or spin–orbit coupling", "program": "dft", "known_error": "In our one test on a magnet of a 4d or 5d metal HSE06's gap was about 2 eV wider than the measured one, and in 44 magnetic insulators of 3d metals it missed by 0.7 eV on average."}, "notes": ["Whether the gap is direct is judged in the zone of the magnetic cell, which is twice as large as the crystal's primitive cell and folds its bands.", "Spin–orbit coupling, which is left out, may change this gap.", "The remaining notes are on the crystal's structure and ground state.", "The magnetic orders were compared without spin–orbit coupling, which is strong on Os, and can change which is lowest.", "r²SCAN can choose the wrong magnetic order, or give one to a crystal that really has none."], "caution": "The crystal's structure or ground state is in some doubt; see the notes after the results.", "values": {"band_gap_eV": 2.18, "gap_type": "indirect", "least_direct_gap_eV": 2.31, "band_gap_with_spin_orbit_eV": null}, "structure": {"cell": {"a": 5.083, "b": 8.584, "c": 5.147, "beta": 108.74}, "sites": [["Li", "2a", 0, 0, 0], ["Li", "2a", 0, 0.323, 0], ["Li", "2a", 0, 0.6601, 0], ["Li", "2b", 0, 0.1593, 0.5], ["Ti", "2b", 0, 0.8092, 0.5], ["Os", "2b", 0, 0.5022, 0.5], ["O", "4c", 0.2423, 0.8345, 0.2751], ["O", "4c", 0.2455, 0.4882, 0.2752], ["O", "4c", 0.2447, 0.6636, 0.7544]], "relaxed_in": "r²SCAN", "starting_structure": "a calculated one from the Open Quantum Materials Database"}, "ground_state": {"method": "r²SCAN", "program": "dft", "energy_above_hull_meV_per_atom": 41, "band_gap_eV": 1.07, "band_gap_with_spin_orbit_eV": 0.81, "magnetic_order": "antiferromagnetic"}, "notes_on_the_results": {"notes": ["HSE06 with spin–orbit coupling isn't set up here for magnets. The change that the coupling makes in r²SCAN would leave a gap of 1.91 eV, but what it does to this partly filled shell there needn't hold in HSE06.", "The remaining notes are on the crystal's structure and ground state.", "By the formula's charges, its Os has four 5d electrons, and in an octahedron spin–orbit coupling usually leaves such an ion with no moment (J = 0). So the real crystal may well have no moments on Os, and no order of them. In our tests K₂OsBr₆ and Ba₂YIrO₆ kept their moments even with the coupling, though both are really non-magnetic (Warzanowski et al., doi:10.1103/PhysRevB.108.125120, 2023; and Hammerath et al., arXiv:1707.06027, 2017)."]}, "run_times": {"this_property": ["HSE06 single point with band energies (24 atoms, 32 k-points, bands at 1 k-point, spin-polarised): 65 s on 16 vCPUs (Intel Xeon)."]}}